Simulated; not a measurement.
{"molecule": "HfH(vinyl)3", "what": "How hydridotrivinylhafnium ionises, takes up an electron and breaks into ions, in the gas", "formula": "C6H10Hf", "ligands": {"vinyl": "vinyl"}, "about": "Each species is calculated as one molecule in vacuum, in its lowest form found. Molecules are chosen to fill series, and some have never been made.", "note": "HfH(vinyl)3 has 3 further Hf–C contacts at a bonding distance (2.61 Å) and 3 further Hf–H contacts at a bonding distance (2.36, 2.37 Å).", "series": ["The ions of MH(vinyl)3, in the gas", "The ions of HfHX3, in the gas", "The ions of HfH₄₋ₙ(vinyl)ₙ, in the gas", "Ions by the loss of H from MH(vinyl)3, in the gas", "Ions by the loss of H from HfHX3, in the gas", "Ions by the loss of vinyl from MH(vinyl)3, in the gas", "Ions by the loss of X from HfHX3, in the gas"], "method": {"program": "PySCF 2.15.1, with density fitting. Our own code converges most of its orbitals, by direct minimisation, moves the atoms, and does some of its sums in a faster order.", "structures": "Relaxed in ωB97X-D3(BJ) and def2-TZVP (def2-SVP on C and H past 12 atoms), with core potentials beyond Kr, and with diffuse s and p functions for an anion. Differences of its forces gave the harmonic vibrations. Hirshfeld's charges and spins rest on spherical, spin-restricted Hartree–Fock atoms in their ground configurations, with fractional fillings.", "search": "A neutral's shapes, conformers and spins were searched with the learned potential OrbMol-v2, and then with DFT. Each ion was relaxed in its likely spins, first in def2-SVP, from the neutral's structure, from forms that the potential proposed and, with up to 8 atoms, from stretched and bent ones. It's the lowest form that any start reached, even if its bonds changed. Other isomers weren't searched for, and may lie lower. For Hf(vinyl)3⁻, a low form with other bonds that the search had passed over was then tried in ωB97M-V. Whatever its spin, such a further form is given only if, with the shared terms, it's over 0.05 eV below the first in ωB97M-V, and below it in another functional too.", "energies": "Differences of single points on those structures, with all electrons and scalar relativity (X2C), in x2c-TZVPPall with diffuse s, p and d functions (on H, x2c-TZVPall with a diffuse s). Each electronic state is the lowest found in ωB97X-D3(BJ), and the other methods start from it. Open shells are unrestricted, and so is a singlet where that was found to lower it. The main method is ωB97M-V, whose VV10 term is added after convergence, and B2GP-PLYP is a double hybrid. Each species has the spin that is lowest in ωB97M-V, unless all three other functionals put another lower. PBE0, and r²SCAN more so, tend to spread a hole or an extra electron too widely, which makes such ions too stable. An anion counts only if it holds its electron, in ωB97M-V and at its own structure, since the energy of one that doesn't depends on the basis.", "CCSD(T)": "On BHandHLYP's determinant of the same state, in x2c-QZVPPall with diffuse s to f functions (on H, x2c-TZVPPall with diffuse s and p). The empty orbitals are cut to the natural ones with fillings over about 10⁻⁴, and MP2 adds the rest. The valence is correlated, with the outer core of groups 1 to 12 and the filled d shell of groups 13 and 14. It isn't extrapolated to a complete basis.", "shared_terms": "Every method's value includes the same spin–orbit shift, from two-component X2C with Boettger's screening, in a split-valence basis, with 30% exact and 70% non-collinear Slater exchange, whose spin part is scaled where a transition metal's spin would otherwise change. In tests that scaling itself lowered a state by up to 0.14 eV (2% of an ionisation energy), and which states had it isn't recorded. The shift can also miss much of a degenerate level's lowering, which matters most in small radicals of heavy metals. Adiabatic values and thresholds are for 0 K, with the same unscaled zero-point energies. Vertical ones have none. An affinity is positive where the anion lies below the neutral.", "neutrals_whose_search_was_refined_in_PBE0-D3(BJ)_in_dft": ["HfH(vinyl)3", "Hf(vinyl)3", "C2H3"]}, "checks_against_measurements": ["On 24 measured vertical ionisation energies of transition metals' compounds (d⁰ and d¹⁰ halides and oxides, metallocenes and two carbonyls), ωB97M-V is off by a mean of 0.22 eV (2.3%), which passes the limit of 5% that was set beforehand, as do its trends. It had no case like this one, so this counts as unchecked.", "On 23 measured adiabatic ionisation energies of transition metals' compounds (small oxides, carbonyls, Cp compounds and three monofluorides), ωB97M-V is off by a mean of 0.22 eV (2.9%), which passes the limit of 5% that was set beforehand, as do its trends. It had no case like this one, so this counts as unchecked.", "On 36 measured adiabatic electron affinities of transition metals' compounds (mostly oxides and carbonyls, with only two halides), ωB97M-V is off by a mean of 0.20 eV (9.8%), which passes the limit of 12% that was set beforehand, as do its trends. It had no case like this one, so this counts as unchecked.", "On 14 measured vertical detachment energies (two thirds of them of metal halides' closed-shell anions), ωB97M-V is off by a mean of 0.13 eV (2.7%), but that is too few to judge. It gave no value for 1 more. Its mean signed error is -2.0%, and its largest is 0.22 eV. Its differences between related molecules are 17% off, and 5 of the 5 that are clearly not zero have the right sign. The other methods' mean errors are PBE0-D3(BJ) 11.1% on 14, r²SCAN-D4 15.0% on 14, B2GP-PLYP-D3(BJ) 5.4% on 14, CCSD(T) 1.2% on 14.", "On 16 measured thresholds of dissociative ionisation (of halomethanes, three hydrides and three carbonyls), ωB97M-V is off by a mean of 0.25 eV (2.1%), which passes the limit of 3% that was set beforehand, as do its trends. It had no case like this one, so this counts as unchecked.", "Vertical affinities and the other thresholds have no check of their own."], "check_of_the_search": "120 of these molecules, of up to 25 atoms, were drawn at random and calculated again from other starts, with twice the search. Of 63 main-group ones, 59 kept their ionisation energies and adiabatic affinity within 0.05 eV (about 0.5% of an ionisation energy), and in 1 a value changed by over 0.2 eV or only one search found the ion. Of 57 with a transition metal, 54 kept their ionisation energies and adiabatic affinity within 0.05 eV (about 0.5% of an ionisation energy), and in none a value changed by over 0.2 eV or only one search found the ion.", "check_in_a_second_code": "Psi4 1.11 repeated ωB97M-V's single points for 56 small molecules drawn at random, from its own first guess and with no search for the electronic state. Of 99 adiabatic ionisation energies and affinities, 88 agree within 0.02 eV (about 0.2% of an ionisation energy, or 1% of an affinity), and 9 differ by over 0.1 eV. In 8 of those Psi4's total energies are the higher, as they would be if it stopped in a higher state. The median difference is 0.3 meV. ", "ionisation": {"vertical_ionisation_energy": {"eV": {"ωB97M-V": 9.66, "PBE0-D3(BJ)": 9.29, "r²SCAN-D4": 9.02, "B2GP-PLYP-D3(BJ)": 9.49, "CCSD(T)": 9.64}, "agreement": "They agree on its sign, and span 0.64 eV (7% of ωB97M-V's).", "of_which_eV": {"spin–orbit": 0.0}}, "adiabatic_ionisation_energy": {"the_ion_is": "rearranged", "eV": {"ωB97M-V": 6.53, "PBE0-D3(BJ)": 6.36, "r²SCAN-D4": 6.38, "B2GP-PLYP-D3(BJ)": 6.54, "CCSD(T)": 6.65}, "agreement": "They agree on its sign, and span 0.29 eV (4% of ωB97M-V's).", "of_which_eV": {"zero-point": 0.13, "spin–orbit": 0.02}}, "the_ion's_relaxation_from_the_neutral's_structure_in_ωB97M-V_eV": -3.28, "the_orbital_that_is_emptied_in_ωB97M-V": {"percent_on": {"C 2p": 55, "Hf 5d": 23, "H 1s": 12, "C 2s": 6}, "rms_radius_Å": 2.1, "without_that_electron_it_is_a": "doublet"}, "notes": ["HfH(vinyl)3⁺ has 1 stretched or broken Hf–H bond (2.91 Å) and 1 new C–H contact at a bonding distance (1.10 Å).", "A spectrum is unlikely to show the adiabatic value, since that form is so unlike the neutral, and a barrier may lie between them."]}, "attachment": {"adiabatic_electron_affinity": {"the_ion_is": "rearranged", "eV": {"ωB97M-V": 0.24, "PBE0-D3(BJ)": 0.43, "r²SCAN-D4": 0.51, "B2GP-PLYP-D3(BJ)": 0.27, "CCSD(T)": 0.32}, "agreement": "They agree on its sign, and span 0.27 eV (112% of ωB97M-V's).", "of_which_eV": {"zero-point": 0.12, "spin–orbit": -0.01}}, "anion's_vertical_detachment_energy": {"the_ion_is": "rearranged", "eV": {"ωB97M-V": 0.49, "PBE0-D3(BJ)": 0.67, "r²SCAN-D4": 0.78, "B2GP-PLYP-D3(BJ)": 0.47, "CCSD(T)": 0.49}, "agreement": "They agree on its sign, and span 0.31 eV (63% of ωB97M-V's).", "of_which_eV": {"spin–orbit": 0.0}}, "the_extra_electron's_orbital_in_the_relaxed_anion_in_ωB97M-V": {"percent_on": {"Hf 5d": 58, "C 2p": 36, "beyond the free atoms' filled and partly filled shells": 5}, "rms_radius_Å": 2.4, "without_that_electron_it_is_a": "singlet"}, "notes": ["At the neutral's structure, HfH(vinyl)3⁻ isn't bound in these calculations, so no vertical affinity is given.", "HfH(vinyl)3⁻ has 2 stretched or broken Hf–H bonds (3.27, 3.42 Å).", "A spectrum is unlikely to show the adiabatic value, since that form is so unlike the neutral, and a barrier may lie between them."]}, "breaking": {"a_threshold_is": "The least energy that an electron has to bring, for two parts at rest in their lowest forms. An ion can appear later than that, since no barrier or rate of breaking is calculated, and attachment happens only at the molecule's resonances, which aren't calculated either. A negative threshold means that the step gives out energy. To break a bond into neutrals or an ion pair, an electron usually has to excite the molecule first, which can take several eV more than the energy given. Only the breaks that are listed were calculated, and another, such as one within a ligand or the loss of H2 or HX, may need less.", "breaks": [{"parts": [{"species": "Hf(vinyl)3", "name": "trivinylhafnium", "spins": {"Hf(vinyl)3": "doublet", "Hf(vinyl)3⁺": "singlet", "Hf(vinyl)3⁻": "singlet"}, "in_ωB97M-V_eV": {"adiabatic ionisation energy": 5.6, "adiabatic electron affinity": 0.26}, "notes": ["Hf(vinyl)3 has 3 further Hf–C contacts at a bonding distance (2.53, 2.55, 2.59 Å) and 3 further Hf–H contacts at a bonding distance (2.25, 2.28, 2.34 Å)."]}, {"species": "H", "name": "hydrogen atom", "spins": {"H": "doublet", "H⁺": "singlet", "H⁻": "singlet"}, "in_ωB97M-V_eV": {"adiabatic ionisation energy": 13.45, "adiabatic electron affinity": 0.76}}], "thresholds": [{"bond dissociation energy at 0 K": "HfH(vinyl)3 → Hf(vinyl)3 + H", "eV": {"ωB97M-V": 3.36, "PBE0-D3(BJ)": 3.22, "r²SCAN-D4": 3.22, "B2GP-PLYP-D3(BJ)": 3.3, "CCSD(T)": 3.34}, "agreement": "They agree on its sign, and span 0.14 eV (4% of ωB97M-V's).", "of_which_eV": {"zero-point": -0.17, "spin–orbit": 0.02}}, {"dissociative ionisation": "e⁻ + HfH(vinyl)3 → Hf(vinyl)3⁺ + H + 2 e⁻", "eV": {"ωB97M-V": 8.97, "PBE0-D3(BJ)": 8.88, "r²SCAN-D4": 8.9, "B2GP-PLYP-D3(BJ)": 8.91, "CCSD(T)": 9.03}, "agreement": "They agree on its sign, and span 0.15 eV (2% of ωB97M-V's).", "of_which_eV": {"zero-point": -0.17, "spin–orbit": 0.0}, "dissociation_energy_of_HfH(vinyl)3⁺_into_these_in_ωB97M-V_eV": 2.43}, {"dissociative ionisation": "e⁻ + HfH(vinyl)3 → Hf(vinyl)3 + H⁺ + 2 e⁻", "eV": {"ωB97M-V": 16.81, "PBE0-D3(BJ)": 16.86, "r²SCAN-D4": 16.83, "B2GP-PLYP-D3(BJ)": 16.88, "CCSD(T)": 16.94}, "agreement": "They agree on its sign, and span 0.13 eV (1% of ωB97M-V's).", "of_which_eV": {"zero-point": -0.17, "spin–orbit": 0.02}, "dissociation_energy_of_HfH(vinyl)3⁺_into_these_in_ωB97M-V_eV": 10.28}, {"dissociative attachment": "e⁻ + HfH(vinyl)3 → Hf(vinyl)3⁻ + H", "eV": {"ωB97M-V": 3.11, "PBE0-D3(BJ)": 2.91, "r²SCAN-D4": 2.85, "B2GP-PLYP-D3(BJ)": 2.88, "CCSD(T)": 2.86}, "agreement": "They agree on its sign, and span 0.26 eV (8% of ωB97M-V's).", "of_which_eV": {"zero-point": -0.25, "spin–orbit": 0.01}, "dissociation_energy_of_HfH(vinyl)3⁻_into_these_in_ωB97M-V_eV": 3.35}, {"dissociative attachment": "e⁻ + HfH(vinyl)3 → Hf(vinyl)3 + H⁻", "eV": {"ωB97M-V": 2.6, "PBE0-D3(BJ)": 2.64, "r²SCAN-D4": 2.54, "B2GP-PLYP-D3(BJ)": 2.79, "CCSD(T)": 2.62}, "agreement": "They agree on its sign, and span 0.25 eV (10% of ωB97M-V's).", "of_which_eV": {"zero-point": -0.17, "spin–orbit": 0.02}, "dissociation_energy_of_HfH(vinyl)3⁻_into_these_in_ωB97M-V_eV": 2.84}, {"ion pair": "e⁻ + HfH(vinyl)3 → Hf(vinyl)3⁺ + H⁻ + e⁻", "eV": {"ωB97M-V": 8.2, "PBE0-D3(BJ)": 8.29, "r²SCAN-D4": 8.22, "B2GP-PLYP-D3(BJ)": 8.4, "CCSD(T)": 8.3}, "agreement": "They agree on its sign, and span 0.20 eV (2% of ωB97M-V's).", "of_which_eV": {"zero-point": -0.17, "spin–orbit": 0.0}}]}, {"parts": [{"species": "HfH(vinyl)2", "name": "hydridodivinylhafnium", "spins": {"HfH(vinyl)2": "doublet", "HfH(vinyl)2⁺": "singlet", "HfH(vinyl)2⁻": "singlet"}, "in_ωB97M-V_eV": {"adiabatic ionisation energy": 6.12, "adiabatic electron affinity, to HfH(vinyl)2⁻ (rearranged)": 0.62}, "notes": ["HfH(vinyl)2 has 2 further Hf–C contacts at a bonding distance (2.51 Å) and 2 further Hf–H contacts at a bonding distance (2.24 Å).", "HfH(vinyl)2⁻ has 1 stretched or broken Hf–H bond (2.91 Å).", "In the search's def2-SVP, the lowest form with the neutral's bonds is a singlet 0.4 eV higher, which may not be a minimum."]}, {"species": "C2H3", "name": "vinyl radical", "spins": {"C2H3": "doublet", "C2H3⁺": "singlet", "C2H3⁻": "singlet"}, "in_ωB97M-V_eV": {"adiabatic ionisation energy": 8.45, "adiabatic electron affinity": 0.7}}], "thresholds": [{"bond dissociation energy at 0 K": "HfH(vinyl)3 → HfH(vinyl)2 + C2H3", "eV": {"ωB97M-V": 3.78, "PBE0-D3(BJ)": 3.68, "r²SCAN-D4": 3.55, "B2GP-PLYP-D3(BJ)": 3.84, "CCSD(T)": 3.79}, "agreement": "They agree on its sign, and span 0.29 eV (8% of ωB97M-V's).", "of_which_eV": {"zero-point": -0.14, "spin–orbit": 0.03}}, {"dissociative ionisation": "e⁻ + HfH(vinyl)3 → HfH(vinyl)2⁺ + C2H3 + 2 e⁻", "eV": {"ωB97M-V": 9.91, "PBE0-D3(BJ)": 9.83, "r²SCAN-D4": 9.75, "B2GP-PLYP-D3(BJ)": 9.95, "CCSD(T)": 9.97}, "agreement": "They agree on its sign, and span 0.22 eV (2% of ωB97M-V's).", "of_which_eV": {"zero-point": -0.11, "spin–orbit": 0.02}, "dissociation_energy_of_HfH(vinyl)3⁺_into_these_in_ωB97M-V_eV": 3.38}, {"dissociative ionisation": "e⁻ + HfH(vinyl)3 → HfH(vinyl)2 + C2H3⁺ + 2 e⁻", "eV": {"ωB97M-V": 12.24, "PBE0-D3(BJ)": 12.38, "r²SCAN-D4": 12.31, "B2GP-PLYP-D3(BJ)": 12.41, "CCSD(T)": 12.41}, "agreement": "They agree on its sign, and span 0.17 eV (1% of ωB97M-V's).", "of_which_eV": {"zero-point": -0.19, "spin–orbit": 0.03}, "dissociation_energy_of_HfH(vinyl)3⁺_into_these_in_ωB97M-V_eV": 5.71}, {"dissociative attachment": "e⁻ + HfH(vinyl)3 → HfH(vinyl)2⁻ (rearranged) + C2H3", "eV": {"ωB97M-V": 3.17, "PBE0-D3(BJ)": 3.01, "r²SCAN-D4": 2.89, "B2GP-PLYP-D3(BJ)": 3.11, "CCSD(T)": 2.99}, "agreement": "They agree on its sign, and span 0.28 eV (9% of ωB97M-V's).", "of_which_eV": {"zero-point": -0.26, "spin–orbit": 0.0}, "dissociation_energy_of_HfH(vinyl)3⁻_into_these_in_ωB97M-V_eV": 3.41}, {"dissociative attachment": "e⁻ + HfH(vinyl)3 → HfH(vinyl)2 + C2H3⁻", "eV": {"ωB97M-V": 3.08, "PBE0-D3(BJ)": 3.16, "r²SCAN-D4": 3.09, "B2GP-PLYP-D3(BJ)": 3.24, "CCSD(T)": 3.12}, "agreement": "They agree on its sign, and span 0.16 eV (5% of ωB97M-V's).", "of_which_eV": {"zero-point": -0.16, "spin–orbit": 0.03}, "dissociation_energy_of_HfH(vinyl)3⁻_into_these_in_ωB97M-V_eV": 3.33}, {"ion pair": "e⁻ + HfH(vinyl)3 → HfH(vinyl)2⁺ + C2H3⁻ + e⁻", "eV": {"ωB97M-V": 9.21, "PBE0-D3(BJ)": 9.31, "r²SCAN-D4": 9.29, "B2GP-PLYP-D3(BJ)": 9.35, "CCSD(T)": 9.3}, "agreement": "They agree on its sign, and span 0.14 eV (2% of ωB97M-V's).", "of_which_eV": {"zero-point": -0.13, "spin–orbit": 0.02}}]}], "notes": ["In ωB97M-V the lowest dissociative ionisation here is e⁻ + HfH(vinyl)3 → Hf(vinyl)3⁺ + H + 2 e⁻, at 8.97 eV. It's the lowest in the other methods too.", "In ωB97M-V the lowest dissociative attachment here is e⁻ + HfH(vinyl)3 → Hf(vinyl)3 + H⁻, at 2.60 eV. It's the lowest in the other methods too."]}, "structures": [{"species": "HfH(vinyl)3", "spin": "singlet", "in_ωB97X-D3(BJ)": {"parts": [{"part": "Hf", "count": 1, "Hirshfeld_charge_e": 0.58}, {"part": "H", "count": 1, "distances_Å": {"Hf–H": 1.892}, "Hirshfeld_charge_e": -0.21}, {"part": "vinyl", "count": 3, "distances_Å": {"Hf–C": 2.176}, "Hirshfeld_charge_e": -0.13}], "angles_degrees": {"C–Hf–C": [105], "C–Hf–H": [114]}, "zero_point_energy_eV": 3.524, "atoms_Å": "Hf 0.000 0.000 0.000; H -1.472 -1.114 -0.412; C -1.246 0.245 2.284; C -0.082 0.850 2.001; H -1.752 -0.413 1.534; H -1.815 0.309 3.221; H 0.405 1.491 2.743; C -0.879 1.361 -2.051; C 0.198 1.710 -1.332; H -1.469 0.444 -1.800; H -1.294 1.890 -2.920; H 0.770 2.608 -1.587; C 1.359 -2.184 -0.462; C 1.920 -1.020 -0.102; H 1.875 -3.131 -0.670; H 0.251 -2.279 -0.584; H 3.005 -0.939 0.014"}}, {"species": "HfH(vinyl)3⁺", "spin": "doublet", "⟨S²⟩_in_ωB97M-V": 0.75, "starts_relaxed": {"by the learned potential": 40, "by DFT": 4}, "in_ωB97X-D3(BJ)": {"parts": [{"part": "Hf", "count": 1, "Hirshfeld_charge_e": 0.79, "Hirshfeld_spin": 0.44}, {"part": "H", "count": 1, "distances_Å": {"Hf–H": 2.911}, "Hirshfeld_charge_e": 0.09, "Hirshfeld_spin": 0.02}, {"part": "vinyl", "count": 2, "distances_Å": {"Hf–C": 2.14}, "Hirshfeld_charge_e": 0.05, "Hirshfeld_spin": 0.02}, {"part": "vinyl", "count": 1, "distances_Å": {"Hf–C": 2.374}, "Hirshfeld_charge_e": 0.04, "Hirshfeld_spin": 0.49}], "angles_degrees": {"C–Hf–C": [118, 124], "C–Hf–H": [21, 99, 136]}, "zero_point_energy_eV": 3.659, "atoms_Å": "Hf 0.000 0.000 0.000; H -2.345 -0.023 -1.725; C -1.691 -0.426 1.715; C -0.926 0.672 1.809; H -1.678 -1.104 0.802; H -2.423 -0.829 2.426; H -0.981 1.316 2.691; C -0.593 1.260 -1.877; C -1.283 0.040 -1.996; H -1.107 2.155 -1.500; H 0.336 1.431 -2.439; H -0.906 -0.744 -2.665; C 1.398 -1.985 -0.304; C 1.985 -0.796 -0.094; H 1.848 -2.983 -0.366; H 0.279 -2.091 -0.476; H 3.067 -0.725 0.043"}}, {"species": "HfH(vinyl)3⁻", "spin": "doublet", "⟨S²⟩_in_ωB97M-V": 0.76, "starts_relaxed": {"by the learned potential": 40, "by DFT": 3}, "in_ωB97X-D3(BJ)": {"parts": [{"part": "Hf", "count": 1, "Hirshfeld_charge_e": 0.46, "Hirshfeld_spin": 0.52}, {"part": "H", "count": 1, "distances_Å": {"Hf–H": 1.935}, "Hirshfeld_charge_e": -0.25, "Hirshfeld_spin": 0.02}, {"part": "vinyl", "count": 1, "distances_Å": {"Hf–C": 2.219}, "Hirshfeld_charge_e": -0.44, "Hirshfeld_spin": 0.18}, {"part": "vinyl", "count": 1, "distances_Å": {"Hf–C": 2.178}, "Hirshfeld_charge_e": -0.38, "Hirshfeld_spin": 0.18}, {"part": "vinyl", "count": 1, "distances_Å": {"Hf–C": 2.248}, "Hirshfeld_charge_e": -0.39, "Hirshfeld_spin": 0.1}], "angles_degrees": {"C–Hf–C": [106, 107, 113], "C–Hf–H": [108, 115]}, "zero_point_energy_eV": 3.404, "atoms_Å": "Hf 0.000 0.000 0.000; H -1.887 -0.409 -0.125; C 0.619 0.600 3.133; C 0.345 1.098 1.896; H 0.761 -0.477 3.304; H 0.703 1.227 4.037; H 0.227 2.200 1.875; C -0.476 1.586 -2.016; C 0.777 1.250 -1.605; H -1.381 1.208 -1.481; H -0.744 2.213 -2.880; H 1.633 1.661 -2.156; C 2.169 -2.088 1.025; C 1.105 -1.948 0.198; H 2.809 -2.987 1.051; H 2.462 -1.293 1.728; H 0.922 -2.823 -0.455"}}], "run_times": ["ωB97X-D3(BJ) relaxations of a neutral species, with its vibrations, and its single points in four functionals and with spin–orbit coupling, and its ions at that structure, its Hartree–Fock orbitals and its dipole in small fields, in PySCF, 3 runs (12 to 17 atoms): 770 to 958 s each on 8 vCPUs (AMD EPYC).", "CCSD(T) in a quadruple-zeta basis, in PySCF, 16 runs (12 to 17 atoms): 159 to 6,995 s each on 16 vCPUs (AMD EPYC, Intel Xeon).", "search over the ions' shapes, conformers and spins, with the learned potential OrbMol-v2, 4 runs (5 to 17 atoms): 47 to 175 s each on 4 vCPUs (AMD EPYC).", "ωB97X-D3(BJ) relaxations of a cation, with its vibrations, and its single points in four functionals and with spin–orbit coupling, in PySCF, 3 runs (12 to 17 atoms): 736 to 1,005 s each on 8 vCPUs (AMD EPYC).", "ωB97X-D3(BJ) relaxations of an anion, with its vibrations, and its single points in four functionals and with spin–orbit coupling, in PySCF, 4 runs (12 to 17 atoms): 637 to 1,548 s each on 8 vCPUs (AMD EPYC, Intel Xeon).", "CCSD(T) in a quadruple-zeta basis, in PySCF, with no result as it ran out of memory: 2,449 s on 16 vCPUs (AMD EPYC).", "CCSD(T) in a quadruple-zeta basis, in PySCF (17 atoms): 5,709 s on 32 vCPUs (AMD EPYC).", "ωB97X-D3(BJ) relaxations of a neutral species, with its vibrations, and its single points in four functionals and with spin–orbit coupling, and its ions at that structure, its Hartree–Fock orbitals and its dipole in small fields, in PySCF, 2 runs (1 to 5 atoms): 6 to 86 s each on 4 vCPUs (AMD EPYC).", "CCSD(T) in a quadruple-zeta basis, in PySCF, 6 runs (1 to 5 atoms): 4 to 20 s each on 4 vCPUs (AMD EPYC).", "ωB97X-D3(BJ) relaxations of a cation, with its vibrations, and its single points in four functionals and with spin–orbit coupling, in PySCF, 2 runs (1 to 5 atoms): 4 to 48 s each on 4 vCPUs (AMD EPYC).", "ωB97X-D3(BJ) relaxations of an anion, with its vibrations, and its single points in four functionals and with spin–orbit coupling, in PySCF, 2 runs (1 to 5 atoms): 4 to 56 s each on 4 vCPUs (AMD EPYC).", "search over shapes, conformers and spins, with the learned potential OrbMol-v2 (12 atoms): 59 s on 4 vCPUs (AMD EPYC)."]}